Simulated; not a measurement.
{"formula": "Cs2Sb2Se5", "space_group": "P-1", "property": "relaxed structure and formation energy", "method": {"name": "r²SCAN+rVV10", "program": "dft", "known_error": "On compounds with a large volume per atom in our tests, it missed measured formation enthalpies by 0.06 eV per atom and volumes by 1.7% on average. Its competing phases and elements may have used any of our builds. Put on one zero, their energies agreed within 0.13 meV per atom in nine of ten, but about one magnetic run in fifty ended in another state."}, "notes": ["The values with spin–orbit coupling rest on a further run, with no atom moved. All the others leave it out.", "The hull is built from a list of measured and predicted phases of these elements, in the same method. Most of those were relaxed by a learned potential and then loosely by DFT, which in a few left the potential's cell as it was.", "A label such as Se1 counts that element's sites, in the structure's order.", "The formation energy is relative to bcc Cs, rhombohedral Sb and trigonal Se.", "Our list of phases has no other structure of this formula, so none was compared.", "Without spin–orbit coupling, a narrow gap in r²SCAN+rVV10 of a compound of Sb, Te, Hg or Tl can be too wide as well as too narrow."], "structure": {"cell": {"a": 6.247, "b": 7.302, "c": 7.735, "alpha": 72.4, "beta": 71.15, "gamma": 85.97}, "sites": [["Cs", "2i", 0.4137, 0.1858, 0.1718], ["Sb", "2i", 0.1159, 0.3022, 0.6744], ["Se", "1a", 0, 0, 0], ["Se", "2i", 0.1002, 0.5743, 0.8329], ["Se", "2i", 0.2807, 0.6609, 0.3614]], "relaxed_in": "r²SCAN+rVV10", "before_relaxation": {"source": "a calculated one from the Alexandria database", "space_group": "P-1", "cell": {"a": 6.131, "b": 8.012, "c": 8.182, "alpha": 67.93, "beta": 71.21, "gamma": 89.56}, "sites": [["Cs", "2i", 0.4327, 0.1808, 0.1527], ["Sb", "2i", 0.1264, 0.3259, 0.6811], ["Se", "1a", 0, 0, 0], ["Se", "2i", 0.0763, 0.5769, 0.8269], ["Se", "2i", 0.2697, 0.6848, 0.3745]]}}, "values": {"formation_energy_eV_per_atom": -0.695, "energy_above_hull_meV_per_atom": 74, "cohesive_energy_eV_per_atom": 2.99, "band_gap_eV": 1.02, "gap_is_direct": false, "least_direct_gap_eV": 1.1, "density_g_per_cm3": 4.72, "volume_Å3_per_atom": 35.35, "magnetic_order": "none", "formation_energy_with_spin_orbit_eV_per_atom": -0.691, "band_gap_with_spin_orbit_eV": 0.96, "least_direct_gap_with_spin_orbit_eV": 1.03, "dimensions_of_bonding": 3, "is_polar": false, "nearest_neighbours_Å": {"Se–Se": 2.41, "Sb–Se": 2.57, "Cs–Se": 3.55}, "neighbours": {"Cs": "8 Se at 3.55 to 4.10 Å and 1 Sb at 4.05 Å [1 more Se at 4.82 Å]", "Sb": "4 Se at 2.57 to 2.95 Å [SbSe₄, all to one side, with angles of 73 to 169°]", "Se1": "2 Sb at 2.72 Å (180° apart) and 4 Cs (2 at 3.75 and 2 at 3.78 Å)", "Se2": "1 Se at 2.41 Å, 1 Sb at 2.61 Å (Se–Se–Sb 104°) and 3 Cs (1 at 3.55, 1 at 3.60 and 1 at 4.10 Å)", "Se3": "2 Sb at 2.57 and 2.95 Å (89° apart) and 3 Cs (1 at 3.71, 1 at 3.79 and 1 at 4.09 Å)"}, "shortest_distances_of_other_pairs_Å": {"Sb–Sb": 3.87}, "lowest_mixture_of_other_formulas": [{"formula": "CsSb2Se4", "space_group": "P-1", "share_of_atoms": 0.632, "formation_energy_eV_per_atom": -0.615, "structure_is_from": "the Materials Project"}, {"formula": "Cs3SbSe4", "space_group": "Pnma", "share_of_atoms": 0.333, "formation_energy_eV_per_atom": -1.086, "structure_is_from": "the Materials Project"}, {"formula": "CsSe4", "space_group": "Pbcm", "share_of_atoms": 0.035, "formation_energy_eV_per_atom": -0.534, "structure_is_from": "the Materials Project"}], "energy_above_that_mixture_meV_per_atom": 74}, "notes_on_the_results": {"notes": ["DFT reaches this structure both by itself and after a learned potential has taken the relaxation's first steps. No distortion of lower symmetry was looked for, except any that an order of spins or orbitals brings, so the crystal may be unstable against one.", "Through its 4 Se, Sb shares an edge with 1 Sb, and a corner with 1 Sb (Sb–Se–Sb 180°). That count leaves out Cs.", "No moments survive from a start with parallel spins.", "The band gap is indirect, from the zone-boundary point k = (0.5, 0, 0) to the zone-boundary point k = (0.5, −0.5, 0). The least direct gap lies at the zone-boundary point k = (0.5, −0.5, 0). Here k is in the reciprocal axes of the conventional cell."]}, "run_times": {"relaxation_and_ground_state": ["The learned potential PET-MAD, first guess at the structure, which DFT may not use (9 atoms): 12 s on 4 vCPUs (Intel Xeon).", "r²SCAN+rVV10 single point, 3 runs (9 atoms): from 8 s (24 k-points) to 28 s (36 k-points, spin-polarised) on 4 vCPUs, summing to 52 s.", "r²SCAN+rVV10 relaxation, 3 runs (9 atoms): from 18 s (24 k-points, 10 steps) to 46 s (36 k-points, 12 steps) on 4 vCPUs (Intel Xeon), summing to 88 s.", "r²SCAN+rVV10 relaxation (9 atoms, 150 k-points, 7 steps): 4 s on one H100 GPU.", "r²SCAN+rVV10 single point with band energies (9 atoms, 36 k-points, bands at 140 k-points): 21 s on 16 vCPUs (AMD EPYC).", "r²SCAN+rVV10 single point with band energies (9 atoms, 36 k-points, bands at 45 k-points): 13 s on 4 vCPUs (Intel Xeon 6975P-C).", "r²SCAN+rVV10+SOC single point with band energies (9 atoms, 24 k-points, bands at 10 k-points): 30 s on 4 vCPUs (Intel Xeon 6975P-C).", "Together these used 19 vCPU-minutes and 4 s of an H100."]}}